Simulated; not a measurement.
{"formula": "SrIn2O4", "space_group": "Pnma", "property": "point defect", "of": {"defect": "interstitial H"}, "method": {"name": "HSE06 supercell at one k-point, with the atoms relaxed from where r²SCAN left them after a search in PBEsol, and corrected for its size, with r²SCAN's changes of energy in a larger supercell of 168 atoms", "program": "VASP 6.6.1, with our DFT code for the band gap and the permittivities, and pydefect 0.10.1 for the correction", "known_error": "Hydrogen's levels were 0.09 eV from measured ones on average in eight semiconductors, though in wide gaps it came out deep where a shallow state is also seen; those tests had no larger supercell and no relaxation in the hybrid."}, "notes": ["Charges from +1 to −1 were calculated, in a supercell of 84 atoms whose images lie 9.8 Å apart. There, at one mean-value k-point, away from Γ, VASP relaxed 30 defect structures with PBEsol, and then, with r²SCAN, the best at each charge that the defect held. A relaxation stops, often at its first step in the second functional, once it is predicted to gain under 4 meV more in the first or 8 meV in the second, and that gain is counted. One that runs out of steps may have up to 50 meV left. The size correction (after Kumagai and Oba) uses a static permittivity of 12.5 to 14.5 by axis.", "Only its likeliest places were calculated, so a lower one may have been missed. Only the nearest neighbours are listed, so longer bonds may be left out.", "The remaining notes are on the crystal's structure and ground state.", "The gap in r²SCAN is typically 20 to 30% too narrow, by our tests."], "caution": "Some of these results are doubtful; see the notes after them.", "values": {"host_band_gap_eV": 3.48, "stable_charges": [1, 0], "transition_levels": [{"charges": "+1/0", "above_valence_band_eV": 3.46, "below_conduction_band_eV": 0.02, "kind": "shallow donor"}]}, "structure": {"cell": {"a": 9.85, "b": 3.276, "c": 11.531}, "sites": [["Sr", "4c", 0.2442, 0.25, 0.1526], ["In", "4c", 0.0695, 0.25, 0.3887], ["In", "4c", 0.0812, 0.25, 0.8939], ["O", "4c", 0.0805, 0.25, 0.5745], ["O", "4c", 0.2933, 0.25, 0.8334], ["O", "4c", 0.3792, 0.25, 0.5211], ["O", "4c", 0.4773, 0.25, 0.2828]], "relaxed_in": "r²SCAN", "starting_structure": "a measured one from the Crystallography Open Database"}, "ground_state": {"method": "r²SCAN", "program": "our DFT code", "energy_above_hull_meV_per_atom": 0, "magnetic_order": "none"}, "notes_on_the_results": {"notes": ["VASP then relaxed the perfect cell and three of the defect's structures in HSE06, on the same lattice. The perfect cell's atoms moved by up to 0.01 Å, which gained 0.02 eV, and the defect's structures were given the same moves beforehand. The valence-band top is the perfect cell's highest level, moved by r²SCAN's step from its k-point to the true top. The gap of 3.48 eV is HSE06's by our DFT code on r²SCAN's structure, plus the 0.02 eV by which relaxing widened it at the cell's k-point.", "With r²SCAN, VASP also relaxed the states that are stable or nearly so in a larger supercell, of 168 atoms whose images lie 13.9 Å apart, and corrected them likewise. That changed their energies by 0.00 eV at +1. HSE06 wasn't run in that cell, and its energies at those charges are given the same changes.", "As the Fermi level rises through the gap, the defect's charge goes from +1 to 0. (+1/0) is shallow: no deeper state of its electron was found, and a hydrogen-like model with a calculated band mass of 0.27 free-electron masses binds it by roughly 0.021 eV. No negative state was found to be stable in the gap.", "Counting from the valence-band top, the study from r²SCAN's energies, in HSE06's gap of 3.46 eV on r²SCAN's structure, has (+1/0) shallow, about 0.021 eV from the conduction-band bottom by a hydrogen-like model.", "At a charge of +1, it has 1 O at 1.00 Å.", "In HSE06 some of the charge is in a band at a charge of 0, so that state is left out.", "The defect's own relaxation in HSE06 gained 0.02 eV at +1 and 0.02 eV at −1.", "From H₂ gas at 1000 K and 1 bar, whatever else that would form, H⁺ costs −1.94 eV with the Fermi level at the valence-band top.", "These further numbers aren't settled. A state at a charge of 0 isn't counted, since some of the charge is in a band. If it is counted, then by HSE06's own states, at +1, 0 and −1, (+1/0) lies 0.46 eV inside the conduction band. The energy of so spread an electron depends on the cell. At its one k-point, the perfect crystal's lowest empty level lies 0.75 eV above the conduction-band bottom, and the electron gains up to 0.12 eV by exchange with itself.", "A shallow level's depth isn't the hybrid's own, since the model takes its mass and permittivity from the study in r²SCAN. HSE06 often makes so wide a gap too narrow, by a few tenths of an eV or, in the widest, by over 2 eV, so levels may lie further from one edge or both than is given, and one just inside the true gap may be missed."]}, "run_times": {"this_property": ["Our DFT code, r²SCAN single point (28 atoms, 24 k-points): 14 s on 4 vCPUs (Intel Xeon 6975P-C).", "Our DFT code, HSE06 single point with band energies (28 atoms, 24 k-points, bands at 7 k-points): 2.5 min on 16 vCPUs (AMD EPYC).", "Our DFT code, r²SCAN single point with band energies (28 atoms, 81 k-points, bands at 4 k-points): 41 s on 4 vCPUs (Intel Xeon Platinum 8259CL).", "Our DFT code, r²SCAN DFPT Γ-point phonons, permittivity and Born charges with their ground state (28 atoms, 48 k-points, further k-points of its own for the field's response): 22 min on 4 vCPUs (Intel Xeon Platinum 8259CL).", "pydefect, finite-size charge corrections, 32 runs: 2 to 3 s each on 4 vCPUs, summing to 84 s.", "Its runs, timed or not, include those on the perfect crystal, and the semilocal search for the defect's structures."]}}